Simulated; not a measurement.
{"formula": "Zn3BeO4", "space_group": "Pmn2_1", "property": "point defect", "of": {"defect": "interstitial Zn"}, "method": {"name": "r²SCAN supercell at one k-point, searched from several starting structures in PBEsol, relaxed in VASP, given its energies by single points in our DFT code, corrected for its size, and set against HSE06's band edges", "program": "VASP 6.6.1 for the supercells' structures, with our DFT code for their energies, our DFT code for the band edges and the permittivity, and pydefect 0.10.1 for the correction", "known_error": "This sort of defect wasn't checked systematically, but donors' levels deeper than 0.1 eV were 0.4 eV from measured ones on average, and anion vacancies' 0.6 eV; formation energies were 0.5 eV off for Schottky and Frenkel pairs, nearly all in halides, and a like calculation of neutral oxygen vacancies was 0.8 eV off. All those tests but the oxygen vacancies' had VASP's energies for the supercells, and not our DFT code's. The cells weren't relaxed again in our DFT code, which would usually change the energies only slightly."}, "notes": ["Charges from +2 to 0 were calculated, in a supercell of 64 atoms whose images lie 9.6 Å apart. There, at one mean-value k-point, away from Γ, VASP relaxed 17 defect structures with PBEsol, and then, with r²SCAN, the best at each charge that the defect held. A relaxation stops, often at its first step in the second functional, once it is predicted to gain under 4 meV more in the first or 8 meV in the second, and that gain is counted. One that runs out of steps may have up to 50 meV left. The size correction (after Kumagai and Oba) uses a static permittivity of 8.3 to 9.0 by axis.", "Only its likeliest places were calculated, so a lower one may have been missed. Only the nearest neighbours are listed, so longer bonds may be left out. HSE06 often makes so wide a gap too narrow, by a few tenths of an eV or, in the widest, by over 2 eV, so levels may lie further from one edge or both than is given, and one just inside the true gap may be missed. The edges' error also passes into the formation energies of charged states, and of those with a shallow or localised carrier.", "The remaining notes are on the crystal's structure and ground state.", "The gap of an oxide of Zn, Cd, In or tetravalent Sn in r²SCAN is often half the real one."], "caution": "The crystal's structure or ground state is in some doubt; see the notes after the results.", "structure": {"cell": {"a": 6.163, "b": 5.35, "c": 5.011}, "sites": [["Zn", "2a", 0, 0.1536, 0], ["Zn", "4b", 0.2476, 0.3283, 0.4979], ["Be", "2a", 0, 0.8273, 0.4966], ["O", "2a", 0, 0.1199, 0.6066], ["O", "2a", 0, 0.8229, 0.1689], ["O", "4b", 0.2231, 0.6817, 0.6047]], "relaxed_in": "r²SCAN", "starting_structure": "a calculated one from the Alexandria database"}, "values": {"host_band_gap_eV": 3.48, "stable_charges": [2, 1, 0], "further_charges_may_be_stable": true, "transition_levels": [{"charges": "+2/+1", "above_valence_band_eV": 3.26, "below_conduction_band_eV": 0.22, "kind": "shallow donor"}, {"charges": "+1/0", "above_valence_band_eV": 3.43, "below_conduction_band_eV": 0.06, "kind": "shallow donor"}], "formation_energy_with_fermi_level_at_valence_band_top_eV": {"+2": -2.04, "+1": 1.23, "0": 4.66}, "formation_energy_with_fermi_level_in_mid_gap_eV": 1.45, "growth_for_these_energies": {"favours_the_defect": "most", "chemical_potentials_from_elements_at_0_K_eV": {"Zn": 0.0}, "in_equilibrium_with": ["the phases into which the crystal would decompose, in its place", "elemental Zn"]}, "opposite_growth": {"chemical_potentials_from_elements_at_0_K_eV": {"Zn": -2.17}, "in_equilibrium_with": ["the phases into which the crystal would decompose, in its place", "O₂ gas at 1000 K and 1 bar", "solid ZnO from the Materials Project"], "adds_to_formation_energy_eV": 2.17}}, "ground_state": {"method": "r²SCAN", "program": "our DFT code", "energy_above_hull_meV_per_atom": 23, "magnetic_order": "none"}, "notes_on_the_results": {"notes": ["Aligned by the mean electrostatic potential, HSE06's valence-band top lies 0.93 eV below r²SCAN's, and its conduction-band bottom 0.34 eV above r²SCAN's, whose gap is 2.22 eV with the supercell's settings. Unless it is said below, a deep level stays put while those edges move, so its depth changes by that edge's shift.", "The formation energies and levels are from single points in our DFT code with r²SCAN, at the same k-point, on the structures that VASP relaxed: the perfect cell's and the defect's at charges of +2, +1 and 0. The elements' energies are our DFT code's too, as the chemical potentials are. The structures, the spins, the orbitals that decide which states count and the band masses are VASP's. So are r²SCAN's own gap and band edges above.", "The level (+2/+1) is shallow: no deeper state of its electron was found by a search that began in PBEsol, and a hydrogen-like model with a calculated band mass of 0.3 free-electron masses binds it by roughly 0.22 eV. The level (+1/0) is shallow: no deeper state of its electron was found by a search that began in PBEsol, and a hydrogen-like model with a calculated band mass of 0.3 free-electron masses binds it by roughly 0.055 eV.", "At a charge of +2, it has 4 O at 1.88 to 2.04 Å, and one Be atom has moved 2.5 Å away from it.", "At a charge of 0 it or the atoms near it can rearrange, but the best such structure that was found misses being stable by 0.36 eV where it comes nearest: it has 3 O at 2.00 to 2.22 Å and 3 Zn at 2.18 to 2.43 Å.", "These energies put the crystal 23 meV per atom above its competing phases of other formulas, which is within the functional's error, so it is taken as level with them, which narrows the chemical potentials' range or fixes them.", "No run was made at a negative charge, since the search stops where PBEsol shows no level of the defect's own for more electrons, so such a state isn't ruled out. At charges of +2 and 0, six of the structures began with this Zn exchanged with a nearby Be, or in a further void, between cations. Low-lying results were relaxed at neighbouring charges too. The promising ones were relaxed with r²SCAN too, and were to count only where they lay over 0.05 eV below the best other structure. In VASP's runs with r²SCAN, those led to a lower structure than the rest of the search did, by 0.24 eV at +2. At +2 this Zn has taken the place of one Be, and lies 0.12 Å from that site. So the defect is there really Zn on Be's site, with an interstitial Be 2.61 Å away. At +2 that Be has 3 O at 1.55 Å. No barrier between the forms was calculated, so a higher one may persist, with other levels. With a shallow or a trapped carrier, the defect keeps the form that it has at the charge which binds that carrier. The distortions that might trap a carrier at +2 were sought only on the Zn and the atoms nearest it, which needn't include the displaced Be. Once this Zn has the site of one Be, and that atom lies about 3.3 Å away or more, the two are taken as separate defects, and aren't counted here. Those may together cost less.", "Where this defect's charge is +2, an atom has left its site, or a carrier lies some way off, so the defect has no clear centre. The size correction's point charge is then put at whichever of several places, among the defect's parts, makes the correction largest. One point charge describes so extended a defect only roughly, so that energy and its levels are less sure.", "O₂ is taken as no richer than at 1000 K and 1 bar, and all else is at 0 K. With the Fermi level less than 1.02 eV above the valence-band top its energy is below zero, so it would form until it had pushed the Fermi level back.", "The remaining notes are on the crystal's structure and ground state.", "Learned potentials relaxed some other structures of this formula and put them higher, and DFT didn't calculate them, so one may still be lower."]}, "run_times": {"this_property": ["Our DFT code, r²SCAN single point (16 atoms, 72 k-points): 12 s on 4 vCPUs (AMD EPYC).", "Our DFT code, HSE06 single point (16 atoms, 64 k-points): 37 s on 16 vCPUs (AMD EPYC).", "Our DFT code, r²SCAN single point with band energies (16 atoms, 108 k-points, bands at 4 k-points): 17 s on 4 vCPUs (AMD EPYC).", "Our DFT code, r²SCAN DFPT Γ-point phonons, permittivity and Born charges with their ground state (16 atoms, 96 k-points, further k-points of its own for the field's response): 62 s on 16 vCPUs (AMD EPYC).", "pydefect, finite-size charge corrections, 15 runs: 2 to 3 s each on 4 vCPUs, summing to 39 s.", "Our DFT code, r²SCAN single point, 4 runs (1 k-point): from 20 s (65 atoms, charged cell) to 39 s (64 atoms) on 4 vCPUs (Intel Xeon), summing to 1.8 min.", "Its runs, timed or not, include those on the perfect crystal, and any on an element, but not those behind its hull of competing phases."]}}